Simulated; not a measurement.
{"material": "amorphous La₇₁Ti₁₅Y₁₄ oxide", "nominal_atomic_percent": {"La": 27.57, "O": 61.17, "Ti": 5.83, "Y": 5.44}, "how_its_cells_were_made": "The learned potential PET-MAD-S 1.6 cooled 6 melts of about 99 atoms (starting temperature 3500 to 4200 K) at 77 to 93 K/ps, with its pressure corrected to DFT's, to 45% of their starting temperature, and then to 300 K in a few ps. VASP, in r²SCAN+rVV10 without spin, then relaxed each glass's atoms and volume at 0 K. Springs kept the hot anions from pairing. So fast a quench leaves more disorder than a real glass has, and the composition may really crystallise or unmix.", "cell": "Number 1 of 6. One cell's values scatter about the glass's.", "atoms_in_the_cell": {"La": 27, "O": 60, "Ti": 6, "Y": 5}, "structure": {"method": "A learned potential's quench, last relaxed in r²SCAN+rVV10 by our DFT code.", "cubic_cell_side_angstrom": 11.609, "positions_angstrom": {"La": [[11.18, 1.79, 9.36], [2.73, 7.76, 10.52], [11.11, 5.79, 8.49], [11.37, 0.25, 5.85], [2.03, 3.05, 7.04], [2.36, 1.77, 3.7], [5.39, 1.24, 6.26], [4.33, 5.44, 8.32], [5.99, 9.15, 6.2], [5.34, 10.57, 2.41], [7.32, 3.1, 3.17], [4.92, 10.42, 9.82], [7.6, 1.02, 0.13], [5.69, 5.24, 0.28], [3.34, 7.54, 2.22], [10.99, 1.32, 1.49], [11.17, 9.84, 9.93], [9.89, 8.55, 6.51], [8.09, 5.66, 6.22], [7.47, 7.42, 9.7], [2.15, 10.99, 0.76], [1.46, 4.21, 11.37], [7.27, 7.13, 2.98], [0.48, 5.62, 4.16], [7.49, 3.42, 8.94], [9.46, 4.6, 0.54], [8.14, 11.26, 8.45]], "O": [[6.04, 2.78, 11.05], [1.97, 2.53, 1.44], [4.98, 6.82, 10.14], [6.57, 5.42, 7.96], [6.25, 5.11, 4.44], [3.67, 0.53, 2.17], [6.12, 11.11, 4.65], [6.05, 0.9, 9.24], [9.11, 7.89, 1.02], [4.9, 7.88, 4.34], [3.8, 0.88, 10.8], [11.08, 5.95, 10.8], [5.56, 7.21, 1.53], [7.56, 5.01, 1.9], [2.91, 9.68, 2.83], [9.27, 4.03, 7.63], [2.58, 9.78, 8.81], [1.32, 3.48, 4.91], [4.47, 10.99, 7.35], [0.75, 0.11, 3.27], [9.33, 11.1, 1.28], [3.8, 9.53, 0.11], [1.6, 0.86, 8.24], [6.72, 10.38, 0.21], [2.11, 6.33, 0.58], [8.13, 10.31, 6.37], [4.87, 4.0, 2.29], [3.77, 3.71, 10.69], [1.54, 10.17, 6.24], [10.44, 11.11, 8.02], [6.56, 9.32, 8.57], [9.37, 1.14, 4.86], [7.83, 7.79, 5.27], [7.57, 9.52, 2.62], [8.85, 1.64, 9.78], [3.87, 5.06, 5.99], [4.65, 2.67, 4.59], [10.75, 6.37, 5.94], [2.03, 7.58, 5.25], [3.22, 5.71, 3.69], [0.76, 7.73, 2.89], [11.55, 8.21, 8.25], [7.71, 5.19, 10.6], [11.08, 2.96, 11.45], [8.91, 2.43, 1.58], [8.9, 9.63, 10.43], [10.5, 9.94, 4.69], [8.88, 3.84, 4.89], [0.86, 3.75, 8.95], [8.95, 7.05, 8.11], [6.23, 1.28, 1.95], [4.15, 7.59, 6.97], [2.8, 0.99, 5.97], [0.91, 8.95, 0.02], [7.66, 1.95, 6.91], [4.43, 2.84, 8.09], [11.03, 5.35, 2.11], [2.11, 6.41, 8.66], [0.18, 0.21, 11.16], [10.99, 2.24, 6.82]], "Ti": [[3.72, 6.86, 5.31], [9.26, 2.62, 6.17], [4.6, 4.45, 4.14], [2.6, 11.24, 7.38], [4.67, 2.17, 9.83], [8.4, 9.62, 0.8]], "Y": [[1.93, 8.21, 7.37], [11.39, 7.27, 1.02], [1.11, 9.5, 4.01], [4.29, 2.26, 1.09], [8.44, 10.82, 4.26]]}}, "density": {"method": "The volume that VASP's r²SCAN+rVV10 gave after the learned potential's quench.", "known_error": "It was 4% from the measured density (root mean square) in 45 oxide glasses and dense films.", "g_per_cm3": 5.78}, "thermal_conductivity": {"method": "Calculated by the harmonic theory of Allen and Feldman, in r²SCAN+rVV10 without spin, by our plane-wave PAW DFT code. That relaxed the cell's atoms again at its volume, to 0.003 eV/Å, and found its force constants by perturbation theory, at 500 eV and Γ. They were interpolated to 4×4×4 wavevectors, with the long-ranged forces of the Born charges. A mode's diffusivity sums its couplings to the others by the heat flux, and we gave that sum's delta function a Gaussian's standard deviation of 0.9 meV, which is four spacings of the lower half of the modes. The modes have Bose–Einstein statistics, and the structure is frozen at every temperature. Anharmonicity, the long free paths of sound waves, any electrons' heat and a film's interfaces are left out.", "known_error": "It usually reads low, and it failed its check on films. For about 55 bulk oxide glasses at room temperature, it gave a median 0.8 of the measured value, and 0.65 to 1.1 for eight in ten. About a quarter of those were measured as diffusivities, which we multiplied by our own heat capacities. For 19 oxide and nitride films the median was 0.8 too, but that range was 0.5 to 1.6, and it predicted the changes between one laboratory's films no better than assuming none. In–Zn and In–Ga–Zn oxides read 0.45 to 0.75, and no oxide of Hf or Zr could be checked. Other temperatures are nearly unchecked, and the cold values can be much lower still, as Si₃N₄'s was at 100 K.", "at_300_k_w_per_m_k": 0.749, "along_x_y_and_z_at_300_k_w_per_m_k": [0.756, 0.761, 0.728], "by_temperature_w_per_m_k": {"100 K": 0.425, "150 K": 0.559, "200 K": 0.649, "250 K": 0.709, "300 K": 0.749, "400 K": 0.796, "500 K": 0.821, "600 K": 0.836}}, "dielectric_response": {"method": "Perturbation theory in r²SCAN+rVV10 by our DFT code, on a shifted 2×2×2 mesh, with the ions' part from the harmonic modes at Γ. One soft mode can dominate that part in a cell.", "known_error": "These weren't themselves checked against measurements. In 356 oxide cells both constants were a median 2% above those of a method in VASP, whose static constant erred by about 25% against measured oxides. That one was 1.6 to 1.8 times too high for five of nine films with much La or Zr, and only 0.4 to 0.6 of the four highest measured constants, those of Nb₂O₅, SrTa₂O₆, LaLuO₃ and a bismuth borate.", "electronic_dielectric_constant": 4.28, "static_dielectric_constant": 25.0, "mean_born_charges_e": {"La": 4.1, "O": -2.58, "Ti": 4.24, "Y": 3.75}}, "run_times": ["r²SCAN+rVV10 relaxation, perturbation theory with a field and Allen–Feldman sums in our DFT code (98 atoms): 783 s on 16 vCPUs (AMD EPYC)."]}